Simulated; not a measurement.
{"property": "adsorption energy", "adsorbate": "EtI", "adsorbate_name": "iodoethane", "adsorbate_formula": "C2H5I", "surface": "W(110), with half a layer of O in threefold hollows (2×1)", "series": ["Adsorption of ethyl compounds, EtX, on W(110), with half a layer of O in threefold hollows (2×1), changing the head group X", "Adsorption of EtI on metals with adsorbed O, changing the metal, with its usual cover of O"], "definition": "The energy of the slab with one adsorbate, less those of the relaxed clean slab and the free adsorbate, so that a negative one means binding. It has no zero-point, thermal or spin–orbit term.", "method": "Plane-wave PAW DFT, with a dipole correction and Gaussian smearing of 0.2 eV, extrapolated to none. r²SCAN+rVV10 relaxed the slabs at a cutoff of 570 eV with a Γ-centred 3×3 mesh. rev-vdW-DF2 and vdW-DF2 each relaxed the lowest structure and its references again, with no search of its own (so a looser form may be lower in it) and with the slab scaled to its own lattice, at 510 eV (570 for vdW-DF2). The free adsorbate is in a box, at Γ with 0.01 eV of smearing. The DFT code's cutoffs are the middle of a smooth edge, and its single points have its search for lower electronic states. The slab's runs have no spin.", "slab": "The slab was cut from the bulk crystal, with 4 atomic layers. The lowest 2 are held at the bulk's places. Its cell has 64 W and 8 O, and one adsorbate on one side, which is 0.88 per nm².", "search": "The learned potential PET-MAD with D3 and another learned potential proposed poses from 240 starts and 48 further moves. DFT took a few steps in 10 trials, and went on to relax 4. The search was for the whole molecule, and didn't look for its reactions, whose products may lie much lower. Starts were put in contact, so a barrier may lie between the gas and a structure here.", "known_errors": "This sort of face wasn't checked against measurements. On others r²SCAN+rVV10 mostly bound small adsorbates too strongly, with mean errors of 23% for atoms, radicals and CO on bare metals, 31% for other molecules there and 41% on bare conducting compounds. Against the RPA on its own structures, on Cu, Ru, Mo and TiN, r²SCAN+rVV10 bound molecules more strongly by 0.42 eV on average (44%, in 38 cases), and atoms and radicals by 0.45 eV (12%, in 17). rev-vdW-DF2 did so by 21% and 13%. In 70 random cases, two searches that were at least as thorough as this one differed by over 0.05 eV in five (by up to 1.2 eV, or about 50%), and in a sixth only one of them found a minimum with the molecule whole. So a lower structure is missed in a few per cent or more. In 25 cases, 1.3 to 2 times the area moved the energy by 0.02 eV on average (1%), and 0.19 at most. On ten metallic faces two more held layers moved CO's and O's energies by 0.06 eV on average (2%), and by 0.13 at most.", "adsorption_energy_eV": {"r²SCAN+rVV10": -0.95, "rev-vdW-DF2": -0.83, "vdW-DF2": -0.57}, "agreement": "The 3 functionals agree on the sign. They span 0.38 eV, or 40% of r²SCAN+rVV10's value.", "log10_of_the_desorption_rate_per_s": {"about": "Only an estimate, which takes the binding energy for the barrier. Its prefactor of 1e16 per second is assumed, and could be off by two or three powers of ten. Each 0.1 eV of error in the energy is about another, and r²SCAN+rVV10 mostly binds too strongly, so the true rate is probably higher, and may lie outside the range. A reaction may come first.", "150 °C": {"r²SCAN+rVV10": 5, "range_over_the_functionals": [5, 9]}, "300 °C": {"r²SCAN+rVV10": 8, "range_over_the_functionals": [8, 11]}}, "in_r²SCAN+rVV10": {"geometry": {"about": "A bond here is a distance within 0.4 Å of the sum of two covalent radii, or 0.3 Å with H.", "binding": "Its I is bonded to 2 W of the surface.", "bonds_to_the_surface": {"adsorbate I (which had bonds to 1 C) to surface W (which had 1 O among its neighbours)": {"ang": [2.91], "bond_index_ICOBI": [0.31]}, "adsorbate I (which had bonds to 1 C) to surface W (which had 2 O among its neighbours)": {"ang": [3.02], "bond_index_ICOBI": [0.23]}}, "height_of_its_lowest_I_over_the_outermost_O_ang": 1.52, "its_most_changed_bonds_free_and_adsorbed_ang": {"I–C": [[2.167, 2.234]], "C–C": [[1.508, 1.499]], "C–H": [[1.089, 1.094], [1.086, 1.088], [1.086, 1.088], [1.089, 1.09]]}, "largest_move_in_the_slab_but_for_H_ang": {"O": 0.12}, "shortest_distance_to_its_periodic_images_ang": 7.4}, "parts_of_the_energy_eV": {"straining_the_slab": 0.13, "straining_the_adsorbate": 0.03, "joining_the_two_in_those_shapes": -1.11}, "rVV10's_term_within_the_whole_eV": -0.48, "bader_charges_e": {"net_on_the_adsorbate's_atoms": 0.13, "at_its_closest_bonds_before_and_after": {"surface W (which had 1 O among its neighbours)": [0.39, 0.43], "adsorbate I (which had bonds to 1 C)": [-0.04, 0.04], "surface W (which had 2 O among its neighbours)": [0.64, 0.68]}}, "dipole_of_the_free_adsorbate_debye": 2.11, "work_function_clean_and_covered_eV": [5.13, 4.07], "d_band_centre_of_the_clean_site_from_the_fermi_level_eV": {"W": -0.18}, "other_relaxed_structures": [{"binding": "Its I is bonded to 2 W of the surface.", "closest_bonds": ["adsorbate I (which had bonds to 1 C) to surface W (which had 1 O among its neighbours), 2.92 Å", "adsorbate I (which had bonds to 1 C) to surface W (which had 2 O among its neighbours), 3.21 Å"], "energy_from_the_same_zero_eV": -0.89}], "structure": {"about": "In Å, from the slab's nearest atom, with z along the outward normal.", "cell_ang": [[10.951, 0.0, 0.0], [-3.65, 10.325, 0.0], [0.0, 0.0, 29.0]], "adsorbate": ["C 3.02 -0.66 2.61", "C 1.76 0.16 2.63", "I 2.00 2.08 1.52", "H 2.83 -1.60 3.15", "H 3.86 -0.15 3.07", "H 3.30 -0.94 1.59", "H 1.48 0.52 3.61", "H 0.92 -0.29 2.12"], "nearest_atoms_of_the_slab": ["O 0.00 0.00 0.00", "W 4.08 -0.77 -1.20", "O 5.52 0.06 0.00", "W 3.17 1.80 -1.13", "W 0.53 1.72 -1.10", "O 0.95 -2.52 0.00", "O 4.72 2.67 0.01", "W 1.44 -0.88 -1.16", "O -0.92 2.66 0.00", "W 2.26 4.43 -1.22", "W 2.37 -3.45 -1.15", "O 6.42 -2.52 0.00", "O 3.71 5.22 0.00"]}}, "as_the_other_functionals_relaxed_it": {"rev-vdW-DF2": {"lattice_longer_by_percent": 0.3, "bond_from_its_I_to_W_ang": 2.92}, "vdW-DF2": {"lattice_longer_by_percent": 2.7, "binding": "Its I is near enough to the surface's W for a long or partial bond.", "distance_from_its_I_to_W_ang": 3.53}}, "orbital_levels_from_the_vacuum_eV": {"about": "An empty level within 1.2 eV of the vacuum is left out.", "r²SCAN+rVV10": {"free_adsorbate": {"highest_filled": -6.31, "lowest_empty": -1.49}}}, "runs_below": "They are those on the slab with its adsorbate, and any that ran out of memory. The references' had like inputs, and are left out with their warnings. The first steps were stopped after six on purpose, which the DFT code can call a failure.", "run_times": ["relaxations with a learned potential, and not DFT (80 atoms): 25 s on one shared H100.", "search for poses with the learned potential PET-MAD-S 1.6.0 and D3 (80 atoms): 824 s on 16 vCPUs (Intel Xeon).", "r²SCAN+rVV10 first steps from several poses in the DFT code, 3 runs (80 atoms): 2,628 to 3,977 s each on 8 vCPUs (Intel Xeon).", "r²SCAN+rVV10 relaxation, 4 runs (80 atoms): 406 to 1,182 s each on 8 vCPUs (AMD EPYC, Intel Xeon).", "r²SCAN+rVV10 single point, 3 runs (80 atoms): 235 to 1,337 s each on 16 vCPUs (AMD EPYC, Intel Xeon).", "run in the DFT code that needed more memory, 2 runs: 131 to 581 s each on 8 vCPUs (AMD EPYC, Intel Xeon).", "rev-vdW-DF2 relaxation (80 atoms): 539 s on 8 vCPUs (AMD EPYC).", "rev-vdW-DF2 single point (80 atoms): 89 s on 16 vCPUs (Intel Xeon).", "vdW-DF2 relaxation (80 atoms): 3,353 s on 16 vCPUs (Intel Xeon).", "vdW-DF2 single point (80 atoms): 255 s on 16 vCPUs (Intel Xeon)."]}